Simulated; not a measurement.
{"formula": "LaSc7", "space_group": "Fm-3m", "property": "a calculation that gave no result", "of": {"calculation": "the spins' linear response", "settings": {"transition": "Néel", "functional": "r2SCAN"}}, "method": {"name": "the spins' linear response, for the crystal as relaxed in r²SCAN", "program": "dft"}, "caution": "The crystal's structure or ground state is in some doubt; see the notes after the results.", "structure": {"cell": {"a": 9.43}, "sites": [["La", "4a", 0, 0, 0], ["Sc", "4b", 0.5, 0.5, 0.5], ["Sc", "24d", 0, 0.25, 0.25]], "relaxed_in": "r²SCAN", "starting_structure": "a calculated one from the Alexandria database"}, "ground_state": {"method": "r²SCAN", "program": "dft", "energy_above_hull_meV_per_atom": 101, "magnetic_order": "antiferromagnetic"}, "notes_on_the_results": {"notes": ["The calculation in r²SCAN gave no ordering temperature. The response couldn't be completed, as happens where a moment dies on the finer mesh or the state is unstable, so there are no values.", "The remaining notes are on the crystal's structure and ground state.", "DFT often gives a metal weak moments that the real one lacks, so this one's may not be real.", "In its magnetic order, a distortion strains the crystal by up to 1.3%, which is averaged out in the structure that is given."]}, "run_times": {"this_calculation": ["r²SCAN single point (16 atoms, 36 k-points, spin-polarised, light settings): 31 s on 4 vCPUs (Intel Xeon).", "r²SCAN single point with exchange couplings, stopped by an error (16 atoms, 216 k-points, spin-polarised): 14 min on 16 vCPUs (AMD EPYC).", "Together these used 3.7 vCPU-hours."]}}